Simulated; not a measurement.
{"formula": "LaEuRu4Si4", "space_group": "P4/mmm", "property": "relaxed structure and formation energy", "method": {"name": "r²SCAN", "program": "dft", "known_error": "On alloys and other crystals with few anions or none in our tests, it missed measured formation enthalpies by 0.05 eV per atom and volumes by 1.5% on average. Its competing phases and elements may have used any of our builds. Put on one zero, their energies agreed within 0.13 meV per atom in nine of ten, but about one magnetic run in fifty ended in another state."}, "notes": ["A learned potential took the relaxation's first steps, and DFT finished it. No distortion of lower symmetry was looked for, except any that an order of spins or orbitals brings, so the crystal may be unstable against one.", "The hull is built from a list of measured and predicted phases of these elements, in the same method. Most of those were relaxed by a learned potential and then loosely by DFT, which in a few left the potential's cell as it was.", "In our tests the cohesive energies of 22 transition metals missed by 0.4 eV per atom on average, and a compound carries its elements' errors in proportion.", "The states at the Fermi level are averaged over about 0.1 eV.", "A label such as Si1 counts that element's sites, in the structure's order.", "Our list of phases has no other structure of this formula, so none was compared.", "r²SCAN puts Eu's filled 4f levels too high, which narrows the gap of a compound of divalent Eu or closes it, and its volume can be 5% too small. It also binds trivalent Eu too weakly, by about 0.6 eV for each Eu atom beyond its usual error, in our test against measurement.", "r²SCAN can choose the wrong magnetic order in a metal."], "caution": "Some of these results are doubtful; see the notes after them.", "values": {"formation_energy_eV_per_atom": -0.879, "energy_above_hull_meV_per_atom": 3, "cohesive_energy_eV_per_atom": 5.88, "band_gap_eV": 0.0, "states_at_fermi_level_per_eV_per_atom": 0.65, "unenhanced_sommerfeld_coefficient_mJ_per_K2_per_mol_of_atoms": 1.52, "density_g_per_cm3": 7.59, "volume_Å3_per_atom": 17.66, "magnetic_order": "ferromagnetic", "kind_of_order_is_decided_in_this_method": false, "net_moment_μB_per_formula_unit": 6.94, "dimensions_of_bonding": 3, "is_polar": false, "nearest_neighbours_Å": {"Ru–Si": 2.37, "Eu–Ru": 3.25, "La–Ru": 3.27}, "neighbours": {"La": "8 Ru at 3.27 Å and 8 Si at 3.30 Å [2 more Si at 3.58 Å]", "Eu": "8 Ru at 3.25 Å and 10 Si (8 at 3.29 and 2 at 3.54 Å)", "Ru": "4 Si at 2.37 Å, 4 Ru at 2.98 Å, 2 Eu at 3.25 Å and 2 La at 3.27 Å", "Si1": "4 Ru at 2.37 Å, 1 Si at 2.76 Å and 4 Eu at 3.29 Å", "Si2": "4 Ru at 2.37 Å, 1 Si at 2.84 Å, 4 La at 3.30 Å and 1 Eu at 3.54 Å"}, "lowest_mixture_of_other_formulas": [{"formula": "EuRu2Si2", "space_group": "I4/mmm", "share_of_atoms": 0.5, "formation_energy_eV_per_atom": -0.821, "structure_is_from": "the Materials Project"}, {"formula": "LaRu2Si2", "space_group": "I4/mmm", "share_of_atoms": 0.5, "formation_energy_eV_per_atom": -0.944, "structure_is_from": "the Materials Project"}], "energy_above_that_mixture_meV_per_atom": 3}, "structure": {"cell": {"a": 4.219, "c": 9.921}, "sites": [["La", "1a", 0, 0, 0], ["Eu", "1d", 0.5, 0.5, 0.5], ["Ru", "4i", 0, 0.5, 0.2513], ["Si", "2g", 0, 0, 0.3612], ["Si", "2h", 0.5, 0.5, 0.143]], "relaxed_in": "r²SCAN", "before_relaxation": {"source": "a guess, made by putting other elements into another crystal's structure, and relaxing or resizing it with learned potentials", "space_group": "P4/mmm", "cell": {"a": 4.224, "c": 9.897}, "sites": [["La", "1a", 0, 0, 0], ["Eu", "1d", 0.5, 0.5, 0.5], ["Ru", "4i", 0, 0.5, 0.2527], ["Si", "2g", 0, 0, 0.3629], ["Si", "2h", 0.5, 0.5, 0.1433]]}}, "notes_on_the_results": {"notes": ["The formation energy is relative to double hcp La, distorted bcc Eu (antiferromagnetic in r²SCAN), hcp Ru and diamond Si.", "The relaxed crystal is itself among the listed phases, one built by analogy with a form of LaPrMn₄Si₄.", "The magnetic order is undecided, since the lowest states are too close to rank with confidence."]}, "run_times": {"relaxation_and_ground_state": ["The learned potential PET-OMat, first guess at the structure, which DFT may not use (10 atoms): 11 s on 4 vCPUs (AMD EPYC).", "r²SCAN single point, 3 runs (10 atoms, spin-polarised): from 24 s (256 k-points, light settings) to 83 s (486 k-points) on 4 vCPUs (Intel Xeon), summing to 2.2 min.", "r²SCAN single point, 7 runs (spin-polarised): from 7 s (20 atoms, 128 k-points, light settings) to 37 s (20 atoms, 288 k-points) on 16 vCPUs, summing to 2.0 min.", "r²SCAN relaxation (10 atoms, 256 k-points, spin-polarised, 6 steps): 12 s on 16 vCPUs (Intel Xeon).", "r²SCAN single point with band energies (10 atoms, 576 k-points, bands at 126 k-points, spin-polarised): 22 s on 16 vCPUs (Intel Xeon).", "Together these used 50 vCPU-minutes."]}}